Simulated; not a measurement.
{"formula": "Bi2ZnTiO6", "space_group": "P4mm", "property": "refractive index and optical absorption", "method": {"name": "r²SCAN+rVV10 by independent particles, moved to HSE06's gap, without excitons, local fields, phonons or spin–orbit coupling", "program": "dft", "known_error": "In our tests on 54 crystals with direct gaps over 1.2 eV, it missed the refractive index measured below the gap by 3% on average, while Abbe numbers were about a quarter too high, and absorption near the edge was often only half the measured."}, "notes": ["If p, d or f levels of Bi form a band edge, spin–orbit coupling mixes them, which can brighten a weak or forbidden transition, though not one that parity forbids.", "The onsets share the error of HSE06's gap. In our tests on 25 oxides of early transition metals to which it gave 2 to 4 eV, HSE06 missed the measured gap, mostly an edge of absorption, by 0.4 eV on average, and was usually too wide.", "The remaining notes are on the crystal's structure and ground state.", "The gap in r²SCAN+rVV10 is typically 20 to 30% too narrow, by our tests.", "With spin–orbit coupling a gap in r²SCAN+rVV10 is usually too narrow, so it needn't be nearer the real one than the gap without."], "caution": "Some of these results are doubtful; see the notes after them.", "structure": {"cell": {"a": 3.748, "c": 9.48}, "sites": [["Bi", "1a", 0, 0, 0], ["Bi", "1a", 0, 0, 0.468], ["Zn", "1b", 0.5, 0.5, 0.2083], ["Ti", "1b", 0.5, 0.5, 0.6852], ["O", "1b", 0.5, 0.5, 0.4124], ["O", "1b", 0.5, 0.5, 0.8644], ["O", "2c", 0.5, 0, 0.1252], ["O", "2c", 0.5, 0, 0.6244]], "relaxed_in": "r²SCAN+rVV10", "starting_structure": "a calculated one from the Materials Project"}, "values": {"refractive_index_at_long_wavelengths": 2.29, "electronic_permittivity": 5.24, "refractive_index_at_589_nm": 2.37, "refractive_index_at_589_nm_by_polarisation": {"across c": 2.41, "along c": 2.3}, "birefringence_at_long_wavelengths": 0.082, "birefringence_at_589_nm": 0.101, "abbe_number": null, "onset_of_direct_absorption_at_1_per_μm_eV": 3.63, "onset_above_band_gap_eV": 1.47, "onset_of_direct_absorption_at_10_per_μm_eV": 4.38, "direct_absorption_at_589_nm_per_μm": 0, "efficiency_of_an_ideal_solar_cell_0.5_μm_thick_by_direct_absorption_percent": 0.5}, "ground_state": {"method": "r²SCAN+rVV10", "program": "dft", "energy_above_hull_meV_per_atom": 69, "magnetic_order": "none"}, "notes_on_the_results": {"notes": ["Every transition is moved up by 1.31 eV, which makes the least direct gap 3.24 eV, as in HSE06. The band gap in HSE06 is 2.16 eV, and without phonons nothing is absorbed between the two.", "The transition across r²SCAN+rVV10's least direct gap, at M, is forbidden or nearly so: its Kane energy 2|p|²/m is under 0.01 eV. The first transition at that point whose mean Kane energy is 1 eV or more lies 2.90 eV higher.", "Direct absorption that is under 1 per μm, but can still matter in a thick piece, begins at the least direct gap of 3.24 eV.", "The polarisations' onsets lie close together: their spread, from where one reaches 1 per μm to where all do, is 0.05 eV.", "Up to 10 eV, the mean ε₂, smoothed by 0.1 eV, has peaks of 3.8 at 4.9 eV, 6.8 at 6.1 eV, 8.3 at 7.9 eV and 7.9 at 8.7 eV.", "The mean index rises by 0.0650 from 656 to 486 nm, for an Abbe number of 21.1, which doesn't count, since with phonons the crystal would absorb some of that light across its indirect gap.", "Sunlight (AM1.5G) offers 11.4 mA/cm² above the band gap of 2.16 eV, of which a film 500 nm thick on a mirror, with no reflection at its front, absorbs 0.3 by direct transitions. With only the radiative loss of a perfect absorber with that gap, a film's efficiency would be 0.5%. With so indirect a gap a real film also absorbs with a phonon's help, as silicon does, and could be far more efficient.", "Spin–orbit coupling, which is left out, narrows the least direct gap by 0.26 eV, and may move the onsets by as much.", "The remaining notes are on the crystal's structure and ground state.", "Another structure of this formula, one from the Materials Project in space group Cm, lies 28 meV per atom below the crystal."]}, "run_times": {"this_property": ["HSE06 single point with band energies (10 atoms, 147 k-points, bands at 3 k-points): 12 s on 16 vCPUs (AMD EPYC).", "r²SCAN+rVV10 single point with independent-particle optics (10 atoms, 128 k-points, 80 bands, k·p interpolation between the k-points): 64 s on 4 vCPUs (Intel Xeon).", "r²SCAN+rVV10 single point with independent-particle optics (10 atoms, 128 k-points, 1 k-point for the optics, 20 empty bands): 29 s on 4 vCPUs (Intel Xeon).", "Together these used 9.4 vCPU-minutes."]}}